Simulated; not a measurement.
{"step": "Al(CH3CH(CH2)CH3)3* → Al(CH3CH(CH2)CH3)2* + CH3CH(CH2)CH3*", "abbreviations": {"CH3CH(CH2)CH3": "isobutyl, C4H9"}, "face": "Ni₂Al₃(10-11)", "about": "Part of a network of reactions for the thermal atomic layer deposition of Ni2Al3 on itself. The slab was cut from the crystal at rev-vdW-DF2's lattice (a = 4.023, c = 4.895 Å), and is 8.5 Å thick, with its lowest 56% of atoms held and Al outermost. In rev-vdW-DF2 it had the lowest surface energy of 27 endings of 9 low-index faces that aren't polar, each in its smallest cell, at chemical potentials midway between those of the film's equilibria with its two neighbouring solids. In rev-vdW-DF2's tests of this slab with Cl, CO and an adatom, a finer k-mesh than the energies' moved an energy of adsorption by up to 0.01 eV (0.9%), a wider cell (where the site was the same) by 0.01 eV (0.9%), and more held layers by 0.04 eV (2.9%), where the percentages are of those energies' mean size.", "method": "Plane-wave PAW DFT in our DFT code. rev-vdW-DF2 made the structures and vibrations, from starts that learned potentials proposed, and r²SCAN+rVV10, optB88-vdW and RPBE are single points on those structures. optB88-vdW is close kin to rev-vdW-DF2, so their agreement shows little, and RPBE has no dispersion, so it binds large fragments too weakly. A star marks what is adsorbed. Each fragment is alone in its cell on a clean face, where a film that grows is crowded and rough. Energies are electronic, with no zero-point energy unless they say so. The slab is Al96Ni48, with its lowest 80 atoms held, in a cell of 1.93 nm² by 27.5 Å, with a dipole correction. Its k-mesh is 2×2 shifted for structures and 3×3 for energies, which are extrapolated from a Gaussian smearing of 0.2 eV. Each energy had a search for lower electronic states. rev-vdW-DF2's also tested for a magnet, and the other methods have spin only where it found one. Wavenumbers are with the slab held still, so by the reduced mass the stretch of a bond to one of its atoms is too low, by up to about half where that atom is much the lighter. Reactants and products are each at their lowest found, and apart, from runs that aren't among those timed here. For a metal complex that any cycle doses, a whole silane, H2, O2, O3 and N2O, that is only among the forms in which it lands from the gas. Free molecules and solids were relaxed in rev-vdW-DF2 too, in cells and meshes of their own, and each method has one cutoff for them and the slab. Atoms count as bonded within 1.22 times the sum of their covalent radii plus 0.1 Å, and hollows of different stacking aren't told apart.", "search": "The learned potential PET-MAD began 18 scans and 40 guesses with the bonds half made, and refined the lowest, which it also tried at 24 other places. Another learned potential climbed from 32 copies of the lowest tops. DFT tried 4 of the lowest paths, and a lower one may exist. Moves between sites and conformers are taken to be faster than the step. One calculator jumped between all these structures, which is the likely cause of any warning on its trajectory's energy.", "known_errors": ["Against 15 barriers of small molecules on Ru, Rh, Ir and NiAl, derived from measurements (three are those of functionals that match molecular beams, one of them RPBE), the mean absolute error was 0.41 eV (46% of the mean size) in rev-vdW-DF2, 0.50 (55%) in r²SCAN+rVV10, 0.35 (39%) in optB88-vdW and 0.16 (18%) in RPBE. On average rev-vdW-DF2 put the 7 from the gas 0.56 eV (77%) too low, the 5 splittings on the surface 0.29 eV (31%) too low and the 3 recombinations 0.28 eV (22%) too high. In rev-vdW-DF2, 29 differences between them of over 0.2 eV (0.87 on average) were 58% off, and 86% had the right sign. So rev-vdW-DF2 missed our pass mark (0.2 eV and 25%, with differences under 50% off and 85% right in sign). RPBE met it. Trends between faces are barely tested. No measured case had a halogen, a precursor or a large ligand, or was on Mo or a silicide.", "In all 26 whole reactions that were checked against tabulated enthalpies (of metal halides, carbonyls and RuO₄), all four methods put the way from the gaseous precursor to the film too far uphill, by a mean 1.6 to 1.9 eV a molecule (47% to 57% of the mean size). Their spread doesn't show this error, and how it's shared among the steps is unknown.", "A random 162 steps were searched again on PET-MAD alone, about three times as hard and from another seed. In rev-vdW-DF2 its top was over 0.1 eV lower (about 14% of a typical barrier) in 24, and that much higher in 11. Only 10 of the lower ones were converged saddles that lead to the products, and those were at most 0.5 eV lower.", "As a test of the program alone, VASP made r²SCAN+rVV10 single points on the same structures for 1099 steps of smaller fragments without spin. Its barriers differed from our DFT code's by a mean 0.004 eV (0.6% of their mean size), and by at most 0.03."], "outcome": "The top is a saddle that was converged on DFT's forces, with a negative curvature along its mode. DFT relaxations from its two sides gave the structures before and after it. Those could stop at 0.05 eV/Å, so either may be a shelf and no true minimum.", "top_above_the_reactants_eV": {"rev-vdW-DF2": 0.03, "r²SCAN+rVV10": 0.06, "optB88-vdW": 0.03, "RPBE": 0.01, "range": "0.05 eV, of values near zero (0.03 eV without RPBE)"}, "top_above_the_free_molecule_eV": {"rev-vdW-DF2": -1.45, "r²SCAN+rVV10": -1.53, "optB88-vdW": -1.54, "RPBE": 0.3, "range": "1.84 eV, 153% of their mean size (0.09 eV without RPBE)", "signs": "differ, but only by RPBE's"}, "reaction_energy_eV": {"rev-vdW-DF2": -0.86, "r²SCAN+rVV10": -0.91, "optB88-vdW": -0.84, "RPBE": -1.04, "range": "0.20 eV, 22% of their mean size (0.07 eV without RPBE)", "signs": "agree"}, "rates": {"about": "By transition-state theory, at kT/h over the highest in free energy of the top and the two sides, with no tunnelling, diffusion or count of equivalent paths. Where two fragments meet, a constant is per site, and is to be multiplied by both coverages. The adsorbate's atoms vibrate harmonically on a rigid slab, with imaginary modes and those under 50 cm⁻¹ raised to that, which understates the entropy of what is loosely bound.", "°C": [200, 300, 400], "forward": {"rev-vdW-DF2_zero_point_change_to_the_top_eV": -0.02, "rev-vdW-DF2_prefactor_over_the_top_at_300_°C_per_s": "4.5e+12", "log10_rate_constant_per_s": {"rev-vdW-DF2": [12.5, 12.5, 12.5], "r²SCAN+rVV10": [12.1, 12.3, 12.3], "optB88-vdW": [12.5, 12.5, 12.6], "RPBE": [12.7, 12.7, 12.7], "range": [0.6, 0.4, 0.4], "range_without_RPBE": [0.4, 0.2, 0.3]}}, "backward": {"rev-vdW-DF2_zero_point_change_to_the_top_eV": 0.02, "rev-vdW-DF2_prefactor_over_the_top_at_300_°C_per_s": "1.8e+12", "log10_rate_constant_per_s": {"rev-vdW-DF2": [2.5, 4.2, 5.4], "r²SCAN+rVV10": [1.6, 3.5, 4.8], "optB88-vdW": [2.7, 4.4, 5.6], "RPBE": [0.8, 2.8, 4.2], "range": [1.9, 1.6, 1.4], "range_without_RPBE": [1.1, 0.9, 0.8]}}, "from_the_gas": {"about": "Of an ideal gas that is trapped at every collision, and then either leaves or takes this step, on 15 sites a nm².", "collisions_per_site_and_s_at_10_Pa": [5700.0, 5200.0, 4800.0], "log10_chance_per_collision": {"rev-vdW-DF2": [0.0, 0.0, 0.0], "r²SCAN+rVV10": [0.0, 0.0, 0.0], "optB88-vdW": [0.0, 0.0, 0.0], "RPBE": [-9.6, -9.0, -8.5], "range": [9.6, 9.0, 8.5], "range_without_RPBE": [0.0, 0.0, 0.0]}}}, "in_rev-vdW-DF2": {"apart": {"Al(CH3CH(CH2)CH3)3*": "Al to 3 Al; C to 1 Al", "Al(CH3CH(CH2)CH3)2*": "Al to 4 Al; C to 1 Al", "CH3CH(CH2)CH3*": "C to 1 Al"}, "along_the_path": {"before": {"eV_against_the_top_on_the_structures_mesh": -0.04, "parting_Al1–C28_Å": 2.21, "bonded": "Al to 3 Al; C to 1 Al"}, "top": {"eV_against_the_top_on_the_structures_mesh": 0.0, "parting_Al1–C28_Å": 2.47, "bonded": "Al to 4 Al; C to 1 Al"}, "after": {"eV_against_the_top_on_the_structures_mesh": -0.42, "parting_Al1–C28_Å": 4.25, "bonded": "Al to 1 Al; C to 1 Al"}}, "at_the_top": {"bonds_to_the_slab_Å": {"Al1–Al(s)": [2.79, 2.95, 2.96, 3.17], "C28–Al(s)": [2.15]}, "own_bonds_Å": {"Al1–C2": 2.04, "C2–C5": 1.53, "C5–C7": 1.53, "C5–C11": 1.53, "Al1–C15": 2.01, "C15–C18": 1.53, "C18–C20": 1.53, "C18–C24": 1.53, "Al1–C28": 2.47, "C28–C31": 1.54, "C31–C33": 1.53, "C31–C37": 1.53}, "bader_charge_e": -0.71, "bader_charges_e": {"Al1": 1.66, "C2": -0.64, "C5": 0.08, "C7": 0.02, "C11": 0.01, "C15": -0.63, "C18": 0.08, "C20": 0.01, "C24": 0.02, "C28": -0.79, "C31": 0.09, "C33": 0.01, "C37": 0.02}, "work_function_eV": {"clean": 3.88, "with_it": 3.74}, "largest_move_of_a_slab_atom_Å": 0.39, "wavenumbers_cm-1": "89i 9 33 37 50 55 67 73 80 87 91 104 109 136 153 166 193 199 241 242 245 246 273 277 283 313 337 361 375 377 393 411 415 488 551 571 585 623 639 796 801 812 885 887 900 921 930 931 940 942 943 978 981 1006 1037 1048 1050 1133 1137 1146 1148 1155 1156 1180 1187 1191 1257 1274 1295 1297 1301 1312 1329 1336 1341 1350 1356 1359 1364 1376 1395 1415 1425 1426 1429 1432 1433 1442 1444 1445 1446 1448 1449 2696 2735 2807 2865 2882 2890 2891 2910 2918 2922 2922 2929 2931 2936 2939 2943 2964 2969 2969 2980 2983 2986 2987 2989 2990 2992 2998", "structure_Å": "Al1 0.00 0.00 2.31; C2 1.14 1.50 3.10; H3 0.78 1.51 4.15; H4 0.89 2.50 2.70; C5 2.66 1.33 3.12; H6 3.02 1.34 2.06; C7 3.35 2.50 3.83; H8 4.45 2.41 3.80; H9 3.07 3.46 3.37; H10 3.04 2.54 4.89; C11 3.11 -0.01 3.71; H12 2.70 -0.86 3.15; H13 2.77 -0.10 4.76; H14 4.21 -0.10 3.71; C15 -0.40 -1.30 3.79; H16 0.52 -1.37 4.39; H17 -1.12 -0.75 4.44; C18 -0.93 -2.71 3.51; H19 -1.59 -2.68 2.61; C20 0.22 -3.67 3.20; H21 0.87 -3.27 2.40; H22 0.86 -3.80 4.09; H23 -0.14 -4.66 2.89; C24 -1.79 -3.26 4.65; H25 -2.65 -2.61 4.85; H26 -1.19 -3.33 5.58; H27 -2.17 -4.27 4.42; C28 -2.31 0.88 2.38; H29 -2.50 -0.16 2.70; H30 -3.30 1.15 1.92; C31 -2.19 1.81 3.61; H32 -1.30 1.53 4.20; C33 -2.05 3.28 3.23; H34 -1.18 3.45 2.57; H35 -1.93 3.91 4.12; H36 -2.95 3.63 2.70; C37 -3.41 1.60 4.52; H38 -4.34 1.88 4.00; H39 -3.50 0.55 4.84; H40 -3.33 2.22 5.43; Al(s) -1.30 -1.63 -0.08; Al(s) 0.80 1.52 -0.11; Al(s) -1.86 1.05 0.28; Al(s) 1.34 -1.12 0.13"}}, "notes": ["Whatever has over nine atoms other than H is in a wider cell than the rest. Each energy is taken against its own cell's clean slab.", "In RPBE the reactant lies above the free molecule at this structure, so that method's rates here mean little."], "run_times": ["a search for a fragment's poses with the learned potential PET-MAD (184 atoms): 4,684 s on 16 vCPUs (Intel Xeon).", "a search for a step's saddles with the learned potential PET-MAD (184 atoms): 3,870 s on 16 vCPUs (Intel Xeon).", "rev-vdW-DF2 search for a saddle and its ends in our DFT code, with the learned potential PET-MAD choosing the steps, 2 runs (184 atoms): 3,564 to 4,423 s each on 16 vCPUs (Intel Xeon).", "rev-vdW-DF2 relaxation of a slab in our DFT code (144 atoms): 128 s on 16 vCPUs (Intel Xeon).", "rev-vdW-DF2 single point on a slab in our DFT code, with a search for lower electronic states, 2 runs (144 atoms): 99 to 707 s each on 16 vCPUs (AMD EPYC, Intel Xeon).", "r²SCAN+rVV10 single point on a slab in our DFT code, with a search for lower electronic states, 2 runs (144 to 184 atoms): 380 to 412 s each on 16 vCPUs (AMD EPYC, Intel Xeon).", "optB88-vdW single point on a slab in our DFT code, with a search for lower electronic states, 2 runs (144 to 184 atoms): 102 to 137 s each on 16 vCPUs (AMD EPYC).", "RPBE single point on a slab in our DFT code, with a search for lower electronic states, 2 runs (144 to 184 atoms): 76 to 126 s each on 16 vCPUs (AMD EPYC).", "searches for saddles and their ends with a learned potential, and not DFT (184 atoms): 31 s on one shared H100.", "a run of our DFT code that needed more memory (184 atoms): 263 s on 16 vCPUs (AMD EPYC).", "rev-vdW-DF2 single point on a slab in our DFT code, with a search for lower electronic states (184 atoms): 332 s on 32 vCPUs (AMD EPYC).", "rev-vdW-DF2 force constants of an adsorbate by finite differences in our DFT code, 7 runs (184 atoms): 1,293 to 4,009 s each on 16 vCPUs (AMD EPYC, Intel Xeon)."]}